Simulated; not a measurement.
{"formula": "MnCoPtZn", "space_group": "F-43m", "property": "optical response and colour of a metal", "method": {"name": "r²SCAN", "program": "dft", "known_error": "In our tests on 21 metals, its reflectance near 633 nm missed the measured one by 4 percentage points in the median, but by 19 to 28 in copper, TiN and AuAl₂, and in an earlier test by 38 in VN."}, "notes": ["The spectrum is that of independent particles, without local fields or spin–orbit coupling. The free electrons' damping isn't calculated, but taken as 0.1 eV. The transitions between bands are smeared by 0.1 eV, and their lifetimes, which would smooth peaks and dips, are left out.", "A reflectance is a flat surface's at normal incidence, and the colour is that of its mirror reflection in daylight. They and ε are means over polarisations. The film is free-standing and has that mean ε, and the sunlight is AM1.5G. The sphere is far smaller than the wavelength, and a value for a range is a mean over photon energy.", "These are the figures of the magnetic order that is given, and can change much with that order. The plasma energy and colour can be far off if the moments are false. Its magnetic order, with its orbitals, has less symmetry than the structure, and so adds to any difference between polarisations. Domains, or warmth, would average that part out.", "The lowest plasmon is taken as the first energy at which ε₁ rises through zero with an ε₂ under 2, or under 5 if that zero is sharp. The strongest peak of energy loss can lie far higher. Over 8 eV ε₁ often grazes zero, so the plasmon can be many eV wide, and another zero could have counted. Its energy hasn't been tested against measurement.", "The remaining notes are on the crystal's structure and ground state.", "r²SCAN puts the magnetic metals Cr, Fe and Co too low in energy beside many of their compounds, so one that has been made can seem unstable, most of all where that element is among its competing phases.", "r²SCAN can give a metal moments that are too large, or that the real one lacks, and can choose the wrong order."], "caution": "The crystal's structure or ground state is in some doubt; see the notes after the results.", "values": {"unscreened_plasma_energy_of_free_electrons_eV": 4.2, "polarisation_of_plasmon_and_onset": "in the direction in which the crystal conducts best", "lowest_plasmon_eV": 14.16, "interband_onset_eV": null, "reflectance_percent": {"450 nm": 54, "550 nm": 52, "633 nm": 53, "650 nm": 52}, "permittivity_at_633_nm": {"ε1": 3.3, "ε2": 23}, "interband_ε2": {"0.5 eV": 43, "0.75 eV": 23, "1 eV": 35, "1.25 eV": 29, "1.5 eV": 28, "2 eV": 23, "3 eV": 16, "5 eV": 6.6}, "colour_CIELAB": {"L*": 78, "a*": 2, "b*": -1, "C*": 2}, "sunlight_absorbed_by_an_opaque_piece_percent": 41, "daylight_through_a_10_nm_film_percent": 21, "width_of_hyperbolic_range_eV": null, "absorption_of_a_small_sphere_in_water_um2_per_um3": {"400 to 700 nm": 13, "700 to 1350 nm": 4.8}, "mean_interband_ε2_from_800_to_2500_nm": 31}, "structure": {"cell": {"a": 6.006}, "sites": [["Mn", "4a", 0, 0, 0], ["Co", "4c", 0.25, 0.25, 0.25], ["Pt", "4d", 0.75, 0.75, 0.75], ["Zn", "4b", 0.5, 0.5, 0.5]], "relaxed_in": "r²SCAN", "starting_structure": "a calculated one from the Open Quantum Materials Database"}, "ground_state": {"method": "r²SCAN", "program": "dft", "energy_above_hull_meV_per_atom": 71, "magnetic_order": "antiferromagnetic"}, "notes_on_the_results": {"notes": ["The free electrons' plasma energy is 4.20 eV (5.0 at 45° from b, 5.0 at 35° from a and 2.0 at 55° from b). The plasmon is given for light polarised in the direction in which the crystal conducts best. That polarisation's ε₁ first rises through zero at 1.83 eV, but with an ε₂ of 17 that is too damped to count as a plasmon. The lowest zero that is sharp, or has little loss, is the plasmon at 14.16 eV.", "Up to 8 eV, the mean ε₂ of the transitions between bands has local peaks of 45 at 0.5 eV and 40 at 1.1 eV. For light polarised in the direction in which the crystal conducts best, the ε₂ of the transitions between bands is already over 1 at 0.3 eV, the lowest energy that is looked at, so no onset is given. A clear window, in which it stays under 1 just above the plasmon, is looked for only where the plasmon lies under 5 eV.", "At 633 nm, depending on the polarisation, the reflectance runs from 50 to 59%, a contrast of 9 points.", "The absorption of a small sphere of it in water has no strong, clear peak between 0.5 and 5 eV, but rises to 74 μm² per μm³ by 5 eV. The sphere's plasmon needs ε₁ near −3.5 and a small ε₂.", "From 0.68 eV to 0.75 eV the crystal is hyperbolic: ε₁ is negative for one polarisation and positive for another, and in both larger in size than ε₂. The loss matters least at 0.72 eV, where ε is −38 + 36i at 35° from c and 40 + 16i at 55° from b. Its lower end is set by the negative ε₁, and just beyond it ε is −47 + 47i at 35° from b. Its upper end is set by the negative ε₁, and just beyond it ε is −30 + 30i at 45° from a.", "The order of its spins splits polarisations that the structure makes alike, so its contrast between polarisations and any hyperbolic range may owe something to that order, and aren't given as values.", "The remaining notes are on the crystal's structure and ground state.", "In its magnetic order, a distortion strains the crystal by up to 0.4% and shifts atoms by up to 0.02 Å, which is averaged out in the structure that is given."]}, "run_times": {"this_property": ["r²SCAN single point with independent-particle optics (8 atoms, 2,048 k-points, 128 bands, k·p interpolation between the k-points, spin-polarised): 2.2 min on 16 vCPUs (AMD EPYC)."]}}